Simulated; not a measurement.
{"formula": "Y2Ru2Al", "space_group": "Immm", "property": "optical response and colour of a metal", "method": {"name": "r²SCAN", "program": "dft", "known_error": "In our tests on 21 metals, its reflectance near 633 nm missed the measured one by 4 percentage points in the median, but by 19 to 28 in copper, TiN and AuAl₂, and in an earlier test by 38 in VN."}, "notes": ["The spectrum is that of independent particles, without local fields or spin–orbit coupling. The free electrons' damping isn't calculated, but taken as 0.1 eV. The transitions between bands are smeared by 0.1 eV, and their lifetimes, which would smooth peaks and dips, are left out.", "A reflectance is a flat surface's at normal incidence, and the colour is that of its mirror reflection in daylight. They and ε are means over polarisations. The film is free-standing and has that mean ε, and the sunlight is AM1.5G. The sphere is far smaller than the wavelength, and a value for a range is a mean over photon energy. The dip is the lowest clear local minimum from 390 to 750 nm, and its place is only rough.", "The lowest plasmon is taken as the first energy at which ε₁ rises through zero with an ε₂ under 2, or under 5 if that zero is sharp. The strongest peak of energy loss can lie far higher. Over 8 eV ε₁ often grazes zero, so the plasmon can be many eV wide, and another zero could have counted. Its energy hasn't been tested against measurement."], "caution": "The crystal's structure or ground state is in some doubt; see the notes after the results.", "structure": {"cell": {"a": 4.066, "b": 5.767, "c": 8.543}, "sites": [["Y", "4i", 0, 0, 0.2941], ["Ru", "4g", 0, 0.2746, 0], ["Al", "2b", 0, 0.5, 0.5]], "relaxed_in": "r²SCAN", "starting_structure": "a calculated one, made by putting other elements into a structure from the Materials Project or the Crystallography Open Database and relaxing it with the learned potential PET-OMat"}, "values": {"unscreened_plasma_energy_of_free_electrons_eV": 3.52, "least_unscreened_plasma_energy_over_polarisations_eV": 2.87, "polarisation_of_plasmon_and_onset": "along a", "lowest_plasmon_eV": 12.97, "interband_onset_eV": null, "reflectance_percent": {"450 nm": 52, "550 nm": 50, "633 nm": 51, "650 nm": 51}, "permittivity_at_633_nm": {"ε1": 1.6, "ε2": 16}, "dip_in_reflectance": {"wavelength_nm": 530, "reflectance_percent": 49}, "interband_ε2": {"0.5 eV": 52, "0.75 eV": 47, "1 eV": 46, "1.25 eV": 33, "1.5 eV": 23, "2 eV": 16, "3 eV": 17, "5 eV": 6.3}, "colour_CIELAB": {"L*": 76, "a*": 2, "b*": -2, "C*": 3}, "sunlight_absorbed_by_an_opaque_piece_percent": 42, "daylight_through_a_10_nm_film_percent": 26, "width_of_hyperbolic_range_eV": 0.0, "absorption_of_a_small_sphere_in_water_um2_per_um3": {"400 to 700 nm": 14, "700 to 1350 nm": 5.1}, "mean_interband_ε2_from_800_to_2500_nm": 39}, "ground_state": {"method": "r²SCAN", "program": "dft", "energy_above_hull_meV_per_atom": 0, "magnetic_order": "none"}, "notes_on_the_results": {"notes": ["The free electrons' plasma energy is 3.52 eV (4.0 along a, 3.6 along b and 2.9 along c). The plasmon is given for light polarised along a, where the crystal conducts best. That polarisation's ε₁ first rises through zero at 0.56 eV, but with an ε₂ of 51 that is too damped to count as a plasmon. The lowest zero that is sharp, or has little loss, is the plasmon at 12.97 eV.", "For light polarised along a, the ε₂ of the transitions between bands is already over 1 at 0.3 eV, the lowest energy that is looked at, so no onset is given. A clear window, in which it stays under 1 just above the plasmon, is looked for only where the plasmon lies under 5 eV.", "At 633 nm, by axis, ε is −4.4 + 18i along a, −0.85 + 16i along b and 10 + 15i along c. Depending on the polarisation, it reflects 57% along a, 51% along b and 44% along c, a contrast of 13 points.", "The absorption of a small sphere of it in water has no strong, clear peak between 0.5 and 5 eV, but rises to 80 μm² per μm³ by 5 eV. The sphere's plasmon needs ε₁ near −3.5 and a small ε₂.", "From 0.47 eV to 2.31 eV, ε₁ is negative for one polarisation and positive for another, and that is the widest of several such stretches. But to count as hyperbolic it has to be larger in size than ε₂ in both, and no such range is 0.05 eV wide. Within that stretch it comes nearest at 1.12 eV, where ε is −25 + 59i along a, −6.4 + 40i along b and 13 + 30i along c.", "The remaining notes are on the crystal's structure and ground state.", "Learned potentials relaxed some other structures of this formula and put them higher, and DFT didn't calculate them, so one may still be lower."]}, "run_times": {"this_property": ["r²SCAN single point with independent-particle optics (5 atoms, 576 k-points, 50 empty bands, k·p interpolation between the k-points): 9.7 min on 4 vCPUs (AMD EPYC)."]}}